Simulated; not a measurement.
{"formula": "La2RuSe", "space_group": "P4mm", "property": "Bader charges", "method": {"name": "r²SCAN+rVV10, with Bader's analysis of the density", "program": "our DFT code", "known_error": "In our tests on over 100 crystals, our DFT code's and VASP's mean charges of an element differed by 0.01 e in the median, and by about 0.3 e at most, in perchlorates, where our DFT code's match a calculation with all the electrons."}, "notes": ["A Bader charge is not an oxidation state: in a salt it's usually smaller, and in an alloy it also counts how the atoms share the space.", "Our own script averages the atoms' charges, and gives any maximum of the density on a bond between two like atoms of a non-metal or metalloid to those atoms.", "Electrons between the atoms, as in an electride, count as an atom's unless the density has a maximum there."], "values": {"mean_charges_e": {"La": 1.38, "Ru": -1.44, "Se": -1.33}, "mean_basin_volumes_Å3": {"La": 23.3, "Ru": 32.4, "Se": 31.5}}, "structure": {"cell": {"a": 4.282, "c": 6.023}, "sites": [["La", "1a", 0, 0, 0], ["La", "1b", 0.5, 0.5, 0.4291], ["Ru", "1a", 0, 0, 0.3891], ["Se", "1b", 0.5, 0.5, 0.9261]], "relaxed_in": "r²SCAN+rVV10", "starting_structure": "a calculated one from the Alexandria database"}, "ground_state": {"method": "r²SCAN+rVV10", "program": "our DFT code", "energy_above_hull_meV_per_atom": 76, "magnetic_order": "none"}, "run_times": {"this_property": ["Our DFT code, r²SCAN+rVV10 single point with Bader charges (4 atoms, 1,936 k-points): 39 s on 4 vCPUs (AMD EPYC)."]}}